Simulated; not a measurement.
{"material": "amorphous SiO₂/largely crystalline HfO₂ with an oxide layer of 75% Y and 25% P", "family": "dipole layers between amorphous silica and largely crystalline hafnia", "design": {"dopant": "P", "codopant": "Y", "share": 75}, "added_cations_1e14_per_cm2": {"P": 1.81, "Y": 5.44}, "method": "Learned potentials made this structure. NEP89 quenched the two films, and PET-MAD relaxed them, and then, with every mass set to 25 u, melted the middle of the stack at 5000 K, held it at 3200 K for 4.5 ps, cooled it to 1400 K in 9 ps and then to 100 K, and relaxed it. r²SCAN at 500 eV (PAW, Γ point, dipole correction) then relaxed it for up to 12 steps, towards 0.12 eV/Å. Atoms tagged 0 stayed where the potentials put them, and those tagged 2 moved as one body. The undoped stacks' and crystalline oxides' values were calculated beforehand in the DFT code, with the same PAW files. A threshold shift is the vacuum step of a blank, which is the same stack with a layer of HfO₂, less this stack's. In trials with P alone, no chain of bonds joined the silica to the hafnia in 3 of 16 cells. The shift of such a cell is that of two separate faces with the oxide between them, and not of a bonded gate stack.", "check_against_measurements": "This method missed its check: for six elements, differences between mean shifts were 0.32 V off, where 0.25 was allowed and predicting no change gives 0.44. That supports a large change's direction, and not its size. The other quantities are unchecked. No measured shift was compared for P. Measured with Y alone, in other stacks: −0.14 V for 0.1 nm of its oxide, and −0.22 V for 0.7 nm (Zheng et al., IEEE Transactions on Electron Devices, 2022).", "limits": "There is no silicon channel, gate metal or fixed charge, and the layer was put at the interface by hand. The potentials have no explicit long-range electrostatics. PET-MAD's energies favour large dipoles more than r²SCAN's do, so it probably exaggerates differences between layers. The slab's free faces can set its gap. The melt's height is fixed by an assumed volume for each oxide, which the added thickness mostly repeats.", "note": "This is one small glass. Its step scatters from glass to glass by 0.6 to 1.2 V, depending on the layer, so only the mean of many is a prediction. A state's shares are as the DFT code divides it among the atoms, and another division would give other shares.", "zero_of_the_shifts": "The blank only adds HfO₂ to HfO₂, which should shift nothing, yet its vacuum step lies 0.26 ± 0.05 V from that of the stack with no layer, for an unknown cause. So the zero of these shifts is unsure by about that much, and those from the blank were mostly more negative than the measured ones.", "threshold_shift_of_all_cells_V": {"mean": -0.339, "standard_error": 0.076, "cells": 128, "mean_from_the_stack_with_no_layer": -0.074}, "r2SCAN": {"vacuum_step_hafnia_less_silica_eV": -0.813, "slab_gap_eV": 4.232, "highest_filled_state_shares": {"O": 0.94, "Si": 0.0, "Hf": 0.05, "P": 0.0, "Y": 0.0}, "lowest_empty_state_shares": {"O": 0.57, "Si": 0.38, "Hf": 0.03, "P": 0.0, "Y": 0.01}, "threshold_shift_V": -0.795, "largest_force_left_eV_per_angstrom": 0.096, "dopants": {"P": {"effective_coordination_number": 3.93, "oxygen_bond_angstrom": 1.539, "share_of_its_oxygens_on_Si": 0.0, "share_of_its_oxygens_on_Hf": 0.5}, "Y": {"effective_coordination_number": 5.3, "oxygen_bond_angstrom": 2.257, "share_of_its_oxygens_on_Si": 0.48, "share_of_its_oxygens_on_Hf": 0.55}}, "Si_O_Si_bridges": 40, "oxygens_on_one_Si": 15, "O_O_bonds": 0}, "structure_from_the_learned_potentials": {"cell_angstrom": [10.5, 10.5, 29.0], "elements": "O O O Si O Si O Si O O O Si Si O Si O Si O O Si O O O Si Si O O O Si Si O Si O Si O Si O Si O Si O O Si O Si O O O O Si O O O O O O O O O O Si O Si O Si O O O O O Si O Hf Hf O Hf O O O O O O Hf O Hf Hf O Hf O Hf O O O O O Hf Hf Hf O O Hf O Hf O O O O Hf Hf O O O Hf O O O Hf O O Hf O O O Hf O O O O O O Hf O Hf O O O Hf O O Hf O O Hf O O P O O O Y O O P O O O O Y O O O Y Y Y O Y", "tags": "1110100110100011111010010000001110010101011001001011010100111100100011102221121221221211112211121112121211212121221211222122212121112122121212211111111111111111111111", "positions_angstrom": [[2.486, 6.065, 9.785], [4.231, 2.548, 11.436], [4.539, 0.512, 9.667], [3.048, 6.274, 8.284], [3.291, 7.826, 11.672], [3.704, 4.766, 5.819], [3.866, 1.414, 7.329], [4.707, 0.997, 11.239], [0.198, 10.154, 9.93], [5.513, 8.206, 5.204], [8.185, 7.044, 10.521], [8.765, 9.824, 6.137], [5.03, 0.634, 8.146], [2.208, 0.648, 5.38], [5.152, 8.863, 15.09], [6.132, 0.852, 11.914], [5.657, 7.278, 8.865], [8.359, 9.754, 10.274], [8.686, 1.599, 9.58], [8.962, 6.721, 6.328], [5.442, 4.922, 15.013], [8.94, 5.704, 7.608], [10.147, 10.12, 5.292], [2.522, 6.396, 11.382], [7.987, 1.631, 8.124], [7.657, 6.452, 5.358], [0.04, 3.918, 8.765], [5.44, 9.821, 7.255], [5.764, 9.775, 5.648], [8.961, 4.293, 8.404], [3.58, 0.065, 11.962], [7.499, 8.514, 10.812], [1.269, 1.729, 8.57], [3.611, 1.467, 5.729], [2.461, 5.691, 5.216], [3.113, 9.154, 12.608], [8.666, 0.412, 7.327], [9.169, 3.026, 15.466], [1.766, 6.825, 7.463], [0.827, 0.231, 8.636], [6.324, 6.992, 7.402], [5.918, 5.934, 9.753], [3.026, 3.571, 11.729], [6.371, 1.542, 8.196], [6.106, 6.777, 5.796], [9.266, 0.512, 12.282], [8.414, 3.063, 7.474], [5.112, 5.533, 5.393], [1.097, 6.442, 12.129], [1.471, 6.856, 5.854], [6.197, 8.506, 9.772], [0.159, 1.962, 10.947], [4.819, 0.511, 5.052], [3.409, 5.127, 11.994], [8.879, 8.308, 6.733], [7.087, 5.231, 12.094], [3.632, 4.993, 7.44], [3.628, 3.132, 5.406], [1.536, 9.445, 12.885], [8.348, 4.442, 15.515], [9.358, 0.524, 10.645], [7.264, 8.662, 12.404], [1.202, 9.896, 5.799], [1.726, 8.403, 5.319], [7.32, 5.641, 10.581], [1.096, 9.805, 7.403], [4.09, 7.516, 8.483], [7.354, 10.024, 5.32], [8.115, 4.479, 9.754], [2.1, 3.515, 10.392], [0.799, 2.861, 9.746], [10.402, 6.494, 5.586], [4.077, 9.33, 23.514], [9.334, 9.325, 23.526], [5.223, 0.576, 23.948], [5.635, 7.57, 18.107], [4.122, 3.781, 19.847], [0.297, 2.324, 22.129], [6.243, 7.732, 14.937], [5.549, 5.828, 22.129], [5.22, 4.079, 23.943], [7.057, 9.238, 17.81], [4.073, 5.826, 23.513], [8.079, 2.325, 21.943], [5.447, 0.099, 17.439], [1.414, 0.576, 22.411], [1.499, 4.007, 20.215], [2.182, 7.069, 16.782], [2.035, 0.303, 20.16], [0.247, 8.676, 18.874], [0.3, 9.326, 22.13], [8.075, 5.828, 21.942], [0.431, 4.862, 16.346], [10.5, 3.101, 14.467], [6.887, 1.418, 17.617], [1.409, 7.575, 22.407], [9.138, 6.024, 16.651], [2.786, 2.145, 19.663], [1.553, 7.746, 20.312], [2.783, 0.581, 23.886], [3.173, 9.042, 19.87], [10.476, 7.571, 23.941], [3.1, 5.436, 19.904], [5.219, 7.577, 23.944], [9.25, 7.709, 19.774], [4.965, 9.371, 19.051], [8.038, 0.577, 23.904], [8.07, 5.968, 19.793], [4.074, 2.326, 23.515], [4.316, 1.364, 18.587], [2.822, 5.823, 21.924], [2.274, 8.631, 18.118], [1.411, 4.074, 22.408], [2.828, 9.337, 21.926], [5.376, 3.965, 17.367], [5.554, 9.329, 22.134], [0.592, 3.988, 18.182], [6.714, 7.562, 20.148], [2.78, 4.078, 23.882], [9.331, 2.322, 23.525], [0.294, 5.824, 22.125], [9.125, 6.884, 14.858], [8.034, 7.577, 23.899], [6.665, 4.077, 22.425], [10.476, 4.073, 23.943], [5.848, 10.363, 15.29], [2.827, 2.324, 21.925], [4.169, 7.069, 19.481], [2.78, 7.578, 23.876], [6.776, 0.599, 20.318], [7.72, 9.431, 19.828], [2.181, 3.121, 13.074], [9.329, 5.823, 23.524], [9.384, 10.216, 19.089], [8.033, 4.076, 23.899], [8.083, 9.334, 21.943], [1.695, 4.326, 14.741], [10.481, 0.574, 23.946], [7.365, 6.434, 17.792], [6.669, 0.578, 22.428], [0.106, 7.355, 17.332], [5.554, 2.327, 22.135], [6.664, 7.578, 22.426], [2.004, 5.58, 18.222], [4.537, 8.725, 16.63], [0.901, 10.051, 15.702], [1.67, 2.381, 18.118], [4.004, 8.898, 13.953], [6.947, 4.36, 20.259], [8.817, 0.61, 17.032], [9.41, 5.018, 18.63], [1.62, 8.688, 15.523], [4.667, 4.734, 16.291], [8.361, 1.685, 15.004], [1.9, 6.3, 14.834], [0.416, 10.179, 17.157], [10.101, 9.962, 14.826], [7.374, 0.125, 13.423], [9.659, 2.66, 17.019], [3.281, 4.065, 15.917], [4.272, 6.181, 16.879], [6.063, 2.72, 19.195], [7.114, 6.0, 14.042], [0.696, 1.2, 13.19], [1.72, 0.722, 15.201], [0.414, 7.699, 13.75]]}, "structure_after_r2SCAN": {"cell_angstrom": [10.5, 10.5, 29.0], "elements": "O O O Si O Si O Si O O O Si Si O Si O Si O O Si O O O Si Si O O O Si Si O Si O Si O Si O Si O Si O O Si O Si O O O O Si O O O O O O O O O O Si O Si O Si O O O O O Si O Hf Hf O Hf O O O O O O Hf O Hf Hf O Hf O Hf O O O O O Hf Hf Hf O O Hf O Hf O O O O Hf Hf O O O Hf O O O Hf O O Hf O O O Hf O O O O O O Hf O Hf O O O Hf O O Hf O O Hf O O P O O O Y O O P O O O O Y O O O Y Y Y O Y", "tags": "1110100110100011111010010000001110010101011001001011010100111100100011102221121221221211112211121112121211212121221211222122212121112122121212211111111111111111111111", "positions_angstrom": [[2.465, 5.945, 9.734], [4.223, 2.434, 11.454], [4.472, 0.439, 9.633], [3.048, 6.274, 8.284], [3.156, 7.721, 11.524], [3.704, 4.766, 5.819], [3.866, 1.414, 7.329], [4.558, 0.851, 11.223], [0.212, 10.122, 9.927], [5.513, 8.206, 5.204], [8.154, 6.908, 10.45], [8.765, 9.824, 6.137], [5.03, 0.634, 8.146], [2.208, 0.648, 5.38], [4.938, 8.518, 14.878], [5.934, 0.534, 11.923], [5.644, 7.24, 8.857], [8.383, 9.626, 10.182], [8.632, 1.54, 9.591], [8.962, 6.721, 6.328], [5.223, 4.416, 14.818], [8.94, 5.704, 7.608], [10.147, 10.12, 5.292], [2.436, 6.26, 11.322], [7.987, 1.631, 8.124], [7.657, 6.452, 5.358], [0.04, 3.918, 8.765], [5.44, 9.821, 7.255], [5.764, 9.775, 5.648], [8.961, 4.293, 8.404], [3.287, -0.004, 11.843], [7.531, 8.397, 10.764], [1.226, 1.713, 8.506], [3.611, 1.467, 5.729], [2.461, 5.691, 5.216], [2.888, 9.027, 12.457], [8.666, 0.412, 7.327], [9.0, 2.698, 15.311], [1.766, 6.825, 7.463], [0.838, 0.212, 8.639], [6.324, 6.992, 7.402], [5.866, 5.86, 9.692], [2.999, 3.452, 11.67], [6.371, 1.542, 8.196], [6.106, 6.777, 5.796], [9.199, 0.447, 12.203], [8.414, 3.063, 7.474], [5.112, 5.533, 5.393], [0.985, 6.262, 12.009], [1.471, 6.856, 5.854], [6.186, 8.434, 9.797], [0.155, 1.933, 10.884], [4.819, 0.511, 5.052], [3.332, 5.015, 11.974], [8.879, 8.308, 6.733], [6.976, 5.047, 11.991], [3.632, 4.993, 7.44], [3.628, 3.132, 5.406], [1.304, 9.23, 12.729], [8.164, 4.097, 15.362], [9.31, 0.43, 10.586], [7.4, 8.507, 12.361], [1.202, 9.896, 5.799], [1.726, 8.403, 5.319], [7.253, 5.536, 10.518], [1.096, 9.805, 7.403], [4.09, 7.516, 8.483], [7.354, 10.024, 5.32], [8.076, 4.387, 9.722], [2.161, 3.413, 10.284], [0.799, 2.832, 9.701], [10.402, 6.494, 5.586], [3.81, 8.873, 23.265], [9.067, 8.868, 23.277], [4.957, 0.12, 23.699], [5.422, 7.121, 17.871], [3.857, 3.329, 19.643], [0.031, 1.868, 21.88], [5.906, 7.294, 14.676], [5.283, 5.372, 21.88], [4.953, 3.622, 23.694], [6.829, 8.784, 17.578], [3.806, 5.369, 23.264], [7.813, 1.868, 21.694], [5.235, -0.334, 17.25], [1.148, 0.12, 22.162], [1.24, 3.583, 19.969], [2.05, 6.79, 16.603], [1.732, -0.151, 19.925], [0.031, 8.327, 18.7], [0.034, 8.869, 21.882], [7.808, 5.371, 21.693], [0.182, 4.494, 16.144], [10.306, 2.775, 14.278], [6.657, 0.995, 17.439], [1.143, 7.118, 22.158], [8.98, 5.696, 16.488], [2.521, 1.69, 19.416], [1.333, 7.301, 20.069], [2.517, 0.124, 23.638], [2.972, 8.61, 19.659], [10.21, 7.114, 23.692], [2.853, 4.996, 19.658], [4.953, 7.12, 23.695], [9.005, 7.305, 19.517], [4.758, 8.905, 18.824], [7.771, 0.12, 23.655], [7.837, 5.526, 19.562], [3.808, 1.869, 23.267], [4.06, 0.886, 18.406], [2.556, 5.366, 21.675], [2.064, 8.318, 17.928], [1.144, 3.618, 22.16], [2.562, 8.88, 21.677], [5.094, 3.528, 17.194], [5.288, 8.873, 21.885], [0.389, 3.598, 17.963], [6.463, 7.1, 19.911], [2.514, 3.621, 23.633], [9.065, 1.865, 23.277], [0.028, 5.367, 21.877], [8.911, 6.554, 14.706], [7.768, 7.12, 23.65], [6.398, 3.62, 22.176], [10.21, 3.617, 23.694], [5.738, 9.944, 15.147], [2.561, 1.867, 21.676], [3.922, 6.626, 19.224], [2.514, 7.122, 23.627], [6.503, 0.137, 20.083], [7.473, 8.98, 19.59], [2.071, 2.939, 12.929], [9.062, 5.366, 23.276], [9.117, 9.827, 18.892], [7.767, 3.619, 23.65], [7.817, 8.877, 21.694], [1.457, 4.071, 14.576], [10.214, 0.117, 23.697], [7.15, 6.006, 17.563], [6.403, 0.121, 22.179], [-0.047, 7.01, 17.145], [5.287, 1.87, 21.886], [6.398, 7.121, 22.177], [1.812, 5.19, 17.952], [4.267, 8.321, 16.392], [0.658, 9.747, 15.559], [1.475, 1.989, 17.854], [3.787, 8.767, 13.78], [6.707, 3.923, 20.01], [8.598, 0.235, 16.847], [9.222, 4.634, 18.434], [1.397, 8.403, 15.346], [4.434, 4.303, 16.095], [8.135, 1.396, 14.884], [1.661, 6.027, 14.697], [0.221, 9.859, 17.027], [9.818, 9.624, 14.752], [7.312, -0.071, 13.367], [9.472, 2.285, 16.85], [3.021, 3.705, 15.724], [4.102, 5.779, 16.641], [5.802, 2.266, 19.013], [6.91, 5.563, 13.98], [0.686, 1.013, 12.998], [1.453, 0.428, 15.053], [0.144, 7.464, 13.598]]}, "run_times": ["melt and quench of 2 cells with the learned potential PET-MAD, 64 runs (166 atoms): 2,109 to 5,119 s each on 4 vCPUs (AMD EPYC, Intel Xeon).", "r²SCAN relaxation, 128 runs (166 atoms): 110 to 1,414 s each on 16 vCPUs (AMD EPYC, Intel Xeon).", "HSE06 single point, 4 runs (166 atoms): 738 to 1,141 s each on 16 vCPUs (Intel Xeon)."]}